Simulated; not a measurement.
{"title": "Dissociative adsorption, on bare Ir(111): AlMe₂(OiPr) monomer dissociates at its bond to Me", "sort": "dissociative adsorption", "process": "Steps of this sort occur in chemical vapour and atomic layer deposition. These molecules and this surface are one of many combinations that were calculated for comparison, and need not be a working process.", "equation": "AlMe₂(OiPr) → AlMe(OiPr)* + Me*", "notation": "A star marks what is bound to the surface. Me is methyl and OiPr is isopropoxo. AlMe₂(OiPr) arrives as a monomer. Such compounds can form dimers or chains, and the energies leave out what it takes to part those.", "surface": "bare Ir(111)", "molecules": ["AlMe₂(OiPr), isopropoxodimethylaluminium (DMAI)"], "series": [{"series": "on several surfaces: AlMe₂(OiPr) monomer dissociates at its bond to Me", "what_changes": "the surface", "here": "bare Ir(111)"}, {"series": "on bare Ir(111): a precursor of Al dissociates at its bond to Me", "what_changes": "the rest of the precursor", "here": "AlMe₂(OiPr) monomer"}], "method": {"slab": "The slab was cut from the bulk crystal, with 4 atomic layers. The lowest 2 are held at the bulk's places. The cell has r²SCAN+rVV10's own lattice constants. For this record DFT relaxed all but the 32 held atoms of the slab's 64 (Ir₆₄), in a periodic cell of 10.84 by 10.84 Å at 120° (1.02 nm²) that is 25 Å high.", "dft": "Plane-wave PAW DFT in our DFT code, with a cutoff of 570 eV (around which the plane waves fade out), a 3×3 mesh of k-points shifted from Γ by 0.5 and 0.5 of a step, Gaussian smearing of 0.2 eV and a dipole correction. Each gas is one molecule in a box, at the same cutoff. Structures were converged on r²SCAN+rVV10's own forces, to 0.03 eV/Å unless a doubt says otherwise, by our optimiser, in which a learned potential only chooses the next point. Each energy is then a single point with a search for lower electronic states, magnetic ones included. The values in rev-vdW-DF2 and RPBE are such single points on r²SCAN+rVV10's structures, and not those methods' own minima or saddles. RPBE has no dispersion term, so can put a state that dispersion binds, as it does a large adsorbed molecule, far too high.", "search": "Paths were searched with the potential PET-MAD (PET-MAD-S 1.6, learned from r²SCAN without spin), with D3(BJ) added. From 4 choices of reacting atoms it relaxed 224 poses with the bonds half made, tried to climb from 32 of them to saddles, and drove the bonds from 20 other starts, and found 27 paths, repeats included. The choices were of these sorts: over one Ir atom; with the molecule's Al brought to an Ir atom bonded to nine Ir, and its C to an Ir atom bonded to nine Ir. A second learned potential made 172 further searches for saddles and relaxed 200 poses of the adsorbed gas. The path that is given began as the second potential's proposal. 10 of the lowest paths were then tried in DFT. The record gives one that runs downhill from the gas if there is one, and otherwise the lowest, preferring those without side reactions. Each saddle has a negative curvature in DFT, and was followed down on both sides. A lower path, or another reaction altogether, may exist. Any barrier between the gas and the path's start wasn't searched for in DFT.", "zero_point_terms": "They are harmonic, from the vibrations of 11 atoms at and around the reacting bonds, with all the others held. Each is for r²SCAN+rVV10's own states, and needn't suit a method whose value is between others. None is given for a value whose free molecule isn't wholly among those atoms.", "warnings": "The optimiser's points go through the program's interface for dynamics, which can warn of a trajectory's energy whenever the search jumps to an unrelated structure. A real change of electronic state at a given structure shows against its single point, and is then listed as a doubt."}, "known_errors": ["This sort of step missed our check against measurements. Against 10 barriers from the gas to the dissociation of H₂, CH₄ and NH₃ on elemental metals, derived from experiments, r²SCAN+rVV10 was off by 0.34 eV on average (55% of their mean size), and too low in 9. Of 24 differences over 0.3 eV between those cases, r²SCAN+rVV10 had the right sign in 24, and was off by 0.26 eV (35%) on average. Most of the references are for a rigid face, where ours relaxes. That of H₂ on Ru is on the way in from the gas, where ours is a later saddle. No precursor was checked.", "In 97 random steps of this kind, searched with one potential, a second search with twice the tries found a path more than 0.1 eV lower, or one with no barrier, in 16, where barriers averaged 0.9 eV. Three slower ones hadn't ended, and neither search can find a mechanism that wasn't among its routes.", "On our structures, mostly of non-metals, VASP's single points repeated 133 of r²SCAN+rVV10's barriers to 0.008 eV on average (1% of their mean size), and 159 reaction energies to 0.012 eV (1%). A finer k-mesh moved such values by under 0.01 eV on average (under 1%), and by 0.17 eV at most.", "Energies are electronic ones, extrapolated to no smearing, with no zero-point, thermal or entropy terms and no spin–orbit coupling. They hold for this slab and coverage, and the slab's size wasn't varied for this case."], "reacting_bonds": {"site_and_mechanism": "over one Ir atom", "bonds_to_break": ["Al65–C70"], "pairs_that_the_search_drew_together": ["Al65–Ir52", "C70–Ir52"]}, "outcome": "One saddle was found on the path.", "values": [{"quantity": "barrier", "definition": "The energy of the saddle less that of the path's start.", "eV": {"r²SCAN+rVV10": 0.05, "rev-vdW-DF2": 0.05, "RPBE": 0.08}, "agreement": "The slab's 2 methods with dispersion span 0.00 eV.", "zero_point_term_to_add_eV": {"r²SCAN+rVV10": -0.03}}, {"quantity": "saddle's energy from the gas", "definition": "The energy of the saddle less that of the reactants apart. It's negative where the saddle lies below the gas's level.", "eV": {"r²SCAN+rVV10": -2.87, "rev-vdW-DF2": -2.33, "RPBE": -0.55}, "agreement": "The slab's 2 methods with dispersion agree on the sign, and span 0.54 eV, or 19% of r²SCAN+rVV10's value. RPBE, without dispersion, has the same sign as r²SCAN+rVV10."}, {"quantity": "reverse barrier", "definition": "The energy of the saddle less that of the path's end.", "eV": {"r²SCAN+rVV10": 0.02, "rev-vdW-DF2": -0.01, "RPBE": -0.02}, "agreement": "The slab's 2 methods with dispersion lie on both sides of zero, and span 0.03 eV.", "zero_point_term_to_add_eV": {"r²SCAN+rVV10": 0.01}}, {"quantity": "adsorption energy", "definition": "The energy of the path's start less that of the reactants apart. It's negative where the gas binds, before it reacts. Only places near the reacting sites were searched.", "eV": {"r²SCAN+rVV10": -2.91, "rev-vdW-DF2": -2.38, "RPBE": -0.63}, "agreement": "The slab's 2 methods with dispersion agree on the sign, and span 0.53 eV, or 18% of r²SCAN+rVV10's value. RPBE, without dispersion, has the same sign as r²SCAN+rVV10."}, {"quantity": "reaction energy", "definition": "The energy of the path's end less that of the reactants apart. It's negative where the step releases energy. The product is the minimum in which this path ends, and may not be the lowest.", "eV": {"r²SCAN+rVV10": -2.88, "rev-vdW-DF2": -2.32, "RPBE": -0.53}, "agreement": "The slab's 2 methods with dispersion agree on the sign, and span 0.56 eV, or 19% of r²SCAN+rVV10's value. RPBE, without dispersion, has the same sign as r²SCAN+rVV10."}, {"quantity": "reaction energy to the lowest product found", "definition": "The same equation's energy, to the lowest product of a separate search over sites and conformers, which a learned potential proposed and DFT relaxed. No path to that product was calculated. This case's series take this value. Its route or site, before it relaxed: with the molecule's Al brought to an Ir atom bonded to nine Ir, and its C to an Ir atom bonded to nine Ir. In it Al65 is bonded to O77, C70, Ir64, Ir52 and Ir49; C66 is bonded to H67, H69, H68 and Ir51.", "eV": {"r²SCAN+rVV10": -3.09, "rev-vdW-DF2": -2.61, "RPBE": -0.92}, "agreement": "The slab's 2 methods with dispersion agree on the sign, and span 0.48 eV, or 16% of r²SCAN+rVV10's value. RPBE, without dispersion, has the same sign as r²SCAN+rVV10."}], "notes": ["No rate is given, since the barrier or the vibrations that were calculated don't support one."], "states": {"about": "All of these are r²SCAN+rVV10's, unless a key names another method. An atom's number is its place in the cell, and a bonded neighbour is any atom within about 1.3 times the sum of the covalent radii, which at a saddle can be a mere contact. Energies count from the surface before the step, with any arriving gas far away. An imaginary wavenumber is from DFT's curvature along a direction that the optimiser's model gave, so its size is a lower limit. Where a molecule has no bound empty level, its LUMO is a state of its box. A d band's centre is taken from 10 eV below the Fermi level to 5 eV above. The dipole is the whole cell's, and is positive where its positive end is on top.", "in_order": [{"state": "the surface before the step", "is": "a minimum", "bonded_neighbours_Å": {"Ir52": "9 Ir at 2.68 to 2.71"}, "bader_charges_e": {"Ir52": -0.07}, "work_function_eV": 5.63, "d_band_centres_from_the_fermi_level_eV": {"Ir52": -2.39}, "dipole_e_Å": 0.01}, {"state": "the arriving gas", "is": "a molecule of AlC₅H₁₃O", "lengths_Å": {"Al65–C70": 1.95}, "bonded_neighbours_Å": {"Al65": "O77 1.70, C66 1.94, C70 1.95", "C70": "H71 1.09, H73 1.09, H72 1.09, Al65 1.95"}, "bader_charges_e": {"Al65": 2.4, "C70": -0.75}, "homo_lumo_gap_eV": {"r²SCAN+rVV10": 5.97}}, {"state": "the path's start", "is": "a minimum", "energy_eV": -2.91, "lengths_Å": {"Al65–C70": 2.31, "Al65–Ir52": 2.62, "C70–Ir52": 2.16}, "bonded_neighbours_Å": {"Ir52": "C70 2.16, Al65 2.62, 9 Ir at 2.70 to 2.85", "Al65": "O77 1.80, C66 1.95, C70 2.31, Ir49 2.47, Ir52 2.62, Ir64 2.84", "C70": "H71 1.09, H72 1.09, H73 1.11, Ir52 2.16, Al65 2.31"}, "bader_charges_e": {"Ir52": -0.16, "Al65": 2.38, "C70": -0.35, "sum over the atoms from the gas": 0.65}, "work_function_eV": 4.55, "dipole_e_Å": 0.62, "other_bonds_since_the_reactants": "Ir49–Al65, Ir64–Al65 and Ir64–O77 formed"}, {"state": "the saddle", "is": "a saddle", "energy_eV": -2.87, "lengths_Å": {"Al65–C70": 2.66, "Al65–Ir52": 2.58, "C70–Ir52": 2.13}, "imaginary_wavenumber_per_cm": 87, "bonded_neighbours_Å": {"Ir52": "C70 2.13, Al65 2.58, 9 Ir at 2.68 to 2.85", "Al65": "O77 1.79, C66 1.95, Ir49 2.46, Ir52 2.58, Ir64 2.85", "C70": "H71 1.09, H73 1.10, H72 1.13, Ir52 2.13"}, "bader_charges_e": {"Ir52": -0.26, "Al65": 2.35, "C70": -0.24, "sum over the atoms from the gas": 0.71}, "work_function_eV": 4.53, "dipole_e_Å": 0.63, "other_bonds_since_the_reactants": "Ir49–Al65, Ir64–Al65 and Ir64–O77 formed"}, {"state": "the path's end", "is": "a minimum", "energy_eV": -2.88, "lengths_Å": {"Al65–C70": 2.85, "Al65–Ir52": 2.57, "C70–Ir52": 2.12}, "bonded_neighbours_Å": {"Ir52": "C70 2.12, Al65 2.57, 9 Ir at 2.66 to 2.83", "Al65": "O77 1.79, C66 1.95, Ir49 2.45, Ir52 2.57, Ir64 2.85", "C70": "H71 1.09, H73 1.10, H72 1.18, Ir52 2.12, Ir51 2.41"}, "bader_charges_e": {"Ir52": -0.28, "Al65": 2.34, "C70": -0.24, "sum over the atoms from the gas": 0.72}, "work_function_eV": 4.47, "dipole_e_Å": 0.66, "other_bonds_since_the_reactants": "Ir49–Al65, Ir51–C70, Ir51–H72, Ir64–Al65 and Ir64–O77 formed"}]}, "structures": {"about": "Positions in Å of the reacting groups and the atoms that hold them, with the vacuum along +z. The slab is periodic in its plane, so two bonded atoms may be printed a cell apart. The minima and saddles are r²SCAN+rVV10's.", "the path's start": "Ir49 0.00 6.31 12.59; Ir51 2.73 1.54 12.55; Ir52 1.40 3.88 12.79; Ir64 -1.40 3.88 12.63; Al65 0.10 5.08 14.73; C66 0.58 6.11 16.31; H67 0.62 5.50 17.23; H68 -0.13 6.93 16.47; H69 1.56 6.55 16.16; C70 1.72 3.44 14.88; H71 2.37 4.17 15.38; H72 2.26 2.49 14.90; H73 0.84 3.22 15.51; C74 -2.67 4.91 16.60; C75 -2.53 3.81 15.57; C76 -2.48 2.41 16.15; O77 -1.36 4.03 14.77; H78 -3.60 4.77 17.16; H79 -2.71 5.89 16.11; H80 -1.84 4.90 17.30; H81 -3.39 3.87 14.87; H82 -2.36 1.67 15.35; H83 -1.63 2.32 16.83; H84 -3.40 2.19 16.69", "the saddle": "Ir49 0.00 6.30 12.60; Ir51 2.71 1.54 12.58; Ir52 1.41 3.87 12.77; Ir64 -1.39 3.88 12.63; Al65 0.17 5.06 14.70; C66 0.90 5.71 16.39; H67 0.92 4.94 17.17; H68 0.31 6.55 16.76; H69 1.92 6.06 16.23; C70 1.87 3.01 14.67; H71 2.55 3.64 15.26; H72 2.44 2.03 14.59; H73 0.99 2.72 15.26; C74 -2.52 4.90 16.65; C75 -2.44 3.81 15.60; C76 -2.40 2.41 16.17; O77 -1.28 4.01 14.77; H78 -3.43 4.79 17.23; H79 -2.54 5.89 16.17; H80 -1.66 4.86 17.33; H81 -3.32 3.90 14.94; H82 -2.34 1.67 15.36; H83 -1.53 2.28 16.82; H84 -3.31 2.21 16.74", "the path's end": "Ir49 0.00 6.30 12.60; Ir51 2.70 1.55 12.62; Ir52 1.40 3.87 12.76; Ir64 -1.39 3.88 12.63; Al65 0.20 5.05 14.70; C66 1.01 5.55 16.40; H67 1.02 4.73 17.12; H68 0.48 6.39 16.85; H69 2.04 5.88 16.23; C70 1.98 2.83 14.52; H71 2.67 3.42 15.13; H72 2.59 1.82 14.45; H73 1.12 2.48 15.11; C74 -2.47 4.90 16.67; C75 -2.41 3.81 15.62; C76 -2.37 2.41 16.18; O77 -1.26 4.00 14.78; H78 -3.38 4.80 17.26; H79 -2.48 5.88 16.19; H80 -1.61 4.84 17.34; H81 -3.29 3.91 14.96; H82 -2.32 1.67 15.37; H83 -1.50 2.28 16.83; H84 -3.27 2.21 16.77"}, "run_times": ["search for the step's paths with the learned potential PET-MAD and D3(BJ) (84 atoms): 3,574 s on 16 vCPUs (AMD EPYC).", "first guesses at the step's saddles with the learned potential PET-MAD and D3(BJ) (84 atoms): 404 s on 16 vCPUs (AMD EPYC).", "searches for saddles and their ends with a learned potential, and not DFT, 3 runs (84 atoms): 18 to 281 s each on one shared H100.", "turning groups about their bonds, with no energies: 3 s on 4 vCPUs (AMD EPYC).", "relaxations with a learned potential, and not DFT, 2 runs (84 atoms): 45 to 74 s each on one shared H100.", "checks of the proposed structures with the learned potential PET-MAD and D3(BJ), 2 runs (84 atoms): 19 to 139 s each on 8 vCPUs (AMD EPYC).", "r²SCAN+rVV10 relaxation in our DFT code, with the learned potential PET-MAD choosing the steps, 9 runs (64 to 84 atoms): 95 to 573 s each on 16 vCPUs (AMD EPYC, AMD EPYC 9755, Intel Xeon, Intel Xeon 6975P-C).", "r²SCAN+rVV10 single point in our DFT code, with a search for lower electronic states, 12 runs (64 to 84 atoms): 545 to 2,338 s each on 16 vCPUs (AMD EPYC, Intel Xeon).", "r²SCAN+rVV10 relaxation of a molecule in our DFT code, with the learned potential PET-MAD choosing the steps (20 atoms): 153 s on 8 vCPUs (Intel Xeon).", "r²SCAN+rVV10 single point of a molecule in our DFT code, with a search for lower electronic states (20 atoms): 89 s on 8 vCPUs (AMD EPYC 9755).", "r²SCAN+rVV10 search for saddles and their ends in our DFT code, with the learned potential PET-MAD choosing the steps (84 atoms): 11,851 s on 16 vCPUs (AMD EPYC 9755).", "search for the lowest product with the learned potential PET-MAD and D3(BJ) (84 atoms): 446 s on 16 vCPUs (AMD EPYC).", "rev-vdW-DF2 single point in our DFT code, with a search for lower electronic states, 2 runs (64 to 84 atoms): 251 to 377 s each on 16 vCPUs (AMD EPYC).", "RPBE single point in our DFT code, with a search for lower electronic states, 2 runs (64 to 84 atoms): 260 to 283 s each on 16 vCPUs (AMD EPYC).", "rev-vdW-DF2 single point of a molecule in our DFT code, with a search for lower electronic states (20 atoms): 92 s on 8 vCPUs (Intel Xeon).", "RPBE single point of a molecule in our DFT code, with a search for lower electronic states (20 atoms): 60 s on 8 vCPUs (Intel Xeon).", "rev-vdW-DF2 single points on 3 structures in our DFT code, with a search for lower electronic states (84 atoms): 3,722 s on 16 vCPUs (Intel Xeon).", "RPBE single points on 3 structures in our DFT code, with a search for lower electronic states (84 atoms): 1,139 s on 16 vCPUs (AMD EPYC).", "r²SCAN+rVV10 force constants by finite differences in our DFT code, 4 runs (64 to 84 atoms): 198 to 10,140 s each on 16 vCPUs (AMD EPYC, Intel Xeon).", "r²SCAN+rVV10 force constants by finite differences in our DFT code (20 atoms): 1,080 s on 8 vCPUs (Intel Xeon)."]}